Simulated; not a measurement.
{"property": "XPS core-level shifts at a defect", "host": "silicon", "formula": "Si", "space_group": "Fd-3m", "defect": "Se on a site of Si next to Sn on a site of Si", "symbol": "Se_Si–Sn_Si(0)", "charge": 0, "series": ["Core-level shifts of Se in silicon", "Core-level shifts of Sn in silicon", "Core-level shifts of the host's atoms around a guest on a site of Si next to Sn on a site of Si in silicon"], "method": "Every value is calculated by DFT, and not measured, in the plane-wave PAW program VASP 6.6.1. The cell has 216 sites, on a lattice from r²SCAN in our DFT code, with one mean-value k-point, a cutoff of 320 eV and the PAW files Se_GW, Si_GW and Sn_d. The start is the lowest state of this charge in an earlier search of many sites, shapes and spins, in r²SCAN and HSE06. Its relaxation is in the meta-GGA r²SCAN, as a closed shell. That state's bonds, charges and core levels are used to choose at most three atoms, within 5.5 Å of the defect. On that structure, r²SCAN, the screened hybrid HSE06 and the GGA PBEsol give each one's binding energy as the difference of two total energies (ΔSCF), without and with a whole core hole. Its electron leaves the cell, the valence electrons relax, and the atoms and the other core electrons are held. The hole has no spin, and there is no spin–orbit coupling. Such an energy holds a constant of the PAW file, so only its shift is given, from a reference in the same supercell. Our own code aligns each cell with the perfect one by its far atoms' core levels, and takes out the potential of a charged defect's images, as Kumagai and Oba's point charges (Phys. Rev. B 89, 195205) in the crystal's calculated static permittivity. The warm-ups start from neutral atoms' density, which in a charged cell draws a harmless warning from VASP's mixer (BRMIX).", "definitions": "A positive shift is to a higher binding energy. It's that between two peaks of one sample, with one Fermi level, in the limit of few defects. A defect that moves the Fermi level also moves all the peaks together, which isn't counted. A charged defect's own potential is counted, with no screening by free carriers or by a nearby defect of the other sign. The initial-state part is from the Kohn–Sham core level in the ground state, and the screening part is the rest, which is negative where the electrons screen the hole better than at the reference. The final state is the one that an SCF with a closed shell reached, and there are no satellites, widths or intensities. Few atoms lie beside a dilute defect, so a shift doesn't show that its peak could be seen. A small v is a vacancy.", "lab_check": "This method missed its lab check, whose mark was a mean miss of 25%. On 36 shifts of a host's atom with one or two known bonds changed, r²SCAN's mean miss was 0.63 eV, or 56% of the measured shifts' mean size (59% in HSE06 and 52% in PBEsol). Of the 34 that were measured at 0.3 eV or more, it gave 33 the right sign and 1 almost no shift, but it gave the smaller shift of Si–H in silicon the wrong sign. All are lines of O, C, Si, Ge or As, so no metal's line was checked, and none was measured at a lone defect in a bulk crystal. They are of the same bond at a surface, at an interface or in a film, where its strain, screening and charge differ. Our shift was too large in 13 of the 14 where our defect was charged (mostly O–H), and too small in 15 of the 22 where it was neutral. On 6 shifts between two forms of a guest, mostly in heavily doped or implanted samples, r²SCAN's mean miss was 2.55 eV (89%), with every sign right. Most of that miss is from two shifts in SiO₂ between forms of opposite charge, which it made about 2.5 times too large.", "known_error": "In our tests in r²SCAN, a cell about twice as large moved 35 shifts at 16 charged defects by a mean 0.02 eV (1.5% of their mean size) and at most 0.08, and 12 shifts at 6 neutral ones by a mean 0.04 eV (6%) and at most 0.15, at a deep defect in silicon. A cutoff of 600 eV with harder PAW files for the light elements moved 20 shifts by a mean 0.01 eV (0.7%). Like atoms' core levels in the perfect cells differ by up to 0.04 eV, and mostly by under 0.01, so a shift of under 0.1 eV means little. Searching 61 defects again, with three times the random moves, found a lower state at 7 of their 183 stable charges (4%).", "notes": ["With one k-point, atoms that should be alike beside a deep defect in silicon can differ in their places and shifts, and the most shifted of them is the one given. ", "In our tests on a few gas molecules, the frozen core of this PAW file for Si made Si 2p shifts about 10% larger than all-electron ΔSCF's in PySCF with bonds to F or Cl, and about 20% with bonds to O."], "lines": [{"line": "Se 3d", "atom": "Se1", "which": "the defect's own Se", "neighbours_in_r²SCAN": "3 Si at 2.53 Å and 1 Sn at 2.70 Å", "against": "the line of Se_Si(0) in the same crystal", "note": "With the hole the far atoms feel only part of the charge that they do of a hole in the perfect crystal (71% in r²SCAN, 75% in HSE06 and 58% in PBEsol). So some charge may have fallen towards that hole, or another final state may lie close by, and this shift is less sure. With the hole in the reference the far atoms feel only part of the charge that they do of a hole in the perfect crystal (64% in r²SCAN, 72% in HSE06 and 62% in PBEsol). So some charge may have fallen towards that hole, or another final state may lie close by, and this shift is less sure.", "shift_eV": {"r²SCAN": -0.14, "HSE06": -0.14, "PBEsol": -0.12}, "agreement_between_methods": "The three methods agree on the sign. They span 0.02 eV, or 15% of their mean size.", "parts_in_r²SCAN_eV": {"initial_state": -0.13, "screening": -0.01}, "alignment_and_images_included_in_r²SCAN_eV": 0.03, "reference_sites_in_r²SCAN": [{"neighbours": "4 Si at 2.51 to 2.56 Å"}]}, {"line": "Sn 3d", "atom": "Sn2", "which": "the defect's own Sn", "neighbours_in_r²SCAN": "3 Si at 2.52 Å and 1 Se at 2.70 Å", "against": "the line of Sn_Si(0) in the same crystal", "shift_eV": {"r²SCAN": 0.44, "HSE06": 0.43, "PBEsol": 0.43}, "agreement_between_methods": "The three methods agree on the sign. They span 0.01 eV, or 2% of their mean size.", "parts_in_r²SCAN_eV": {"initial_state": 0.61, "screening": -0.17}, "alignment_and_images_included_in_r²SCAN_eV": 0.02, "reference_sites_in_r²SCAN": [{"neighbours": "4 Si at 2.53 Å"}]}, {"line": "Si 2p", "atom": "Si6", "which": "the Si whose bonds the defect changes most, or one of several such, which is on or near a site of its own, 2.5 Å from the nearest part of the defect", "neighbours_in_r²SCAN": "3 Si at 2.32 to 2.34 Å and 1 Se at 2.53 Å", "against": "the line of Si in the perfect crystal", "note": "With the hole the far atoms feel only part of the charge that they do of a hole in the perfect crystal (69% in r²SCAN, 74% in HSE06 and 65% in PBEsol). So some charge may have fallen towards that hole, or another final state may lie close by, and this shift is less sure.", "shift_eV": {"r²SCAN": -0.06, "HSE06": -0.11, "PBEsol": 0.03}, "agreement_between_methods": "The three methods don't settle the sign, as at least one is within 0.1 eV of zero. They span 0.14 eV.", "parts_in_r²SCAN_eV": {"initial_state": 0.44, "screening": -0.5}, "alignment_and_images_included_in_r²SCAN_eV": 0.05, "reference_sites_in_r²SCAN": [{"neighbours": "4 Si at 2.36 Å"}]}], "structure_in_r²SCAN": {"shape": "One Se lies on a 4-fold site of Si, with 3 Si at 2.53 Å and 1 Sn at 2.70 Å. One Sn lies on a 4-fold site of Si, with 3 Si at 2.52 Å and 1 Se at 2.70 Å. Those two atoms are 2.70 Å apart.", "largest_force_eV_per_Å": 0.02, "triplet_above_the_closed_shell_at_this_structure_and_k_point_eV": 0.28, "nearest_and_most_shifted_atoms": {"columns": "atom, x, y and z (Å from the defect's middle), and initial-state shift (eV; Se 3d, Si 2p and Sn 3d) from its own site in the perfect crystal, or for one of the defect's own atoms from its reference", "rows": ["Se1 -0.780 -0.781 0.781 -0.13", "Sn2 0.780 0.781 -0.781 +0.61", "Si3 2.168 -0.806 -2.168 +0.10", "Si4 -0.806 2.168 -2.168 +0.10", "Si5 2.168 2.168 0.806 +0.10", "Si6 -2.146 0.856 2.145 +0.44", "Si7 -2.147 -2.144 -0.856 +0.44", "Si8 0.859 -2.147 2.148 +0.44", "Si9 -3.404 -3.403 0.658 +0.07", "Si10 -0.657 -3.404 3.404 +0.07", "Si11 -3.404 -0.657 3.404 +0.07", "Si12 0.697 3.448 -3.448 +0.10", "Si13 3.448 0.697 -3.447 +0.10", "Si14 3.448 3.448 -0.697 +0.10", "Si15 -0.642 2.094 3.406 +0.09", "Si16 -0.642 -3.406 -2.093 +0.09"]}, "references": {"Se_Si(0)": "One Se lies on a 4-fold site of Si, with 4 Si at 2.51 to 2.56 Å.", "Sn_Si(0)": "One Sn lies on a 4-fold site of Si, with 4 Si at 2.53 Å."}, "primitive_cell_Å": ["0.0000 2.7221 -2.7221", "-2.7221 -2.7221 0.0000", "0.0000 2.7221 2.7221"], "supercell_matrix": [[-3, -6, -3], [-3, 0, 3], [-3, 0, -3]], "nearest_image_Å": 16.3}, "run_times": ["r²SCAN relaxation in VASP, with core levels and a triplet's single point, 3 runs (216 atoms): 715 to 1,525 s each on 16 vCPUs (AMD EPYC).", "r²SCAN relaxation of the perfect cell in VASP, with core levels and Bader charges (216 atoms): 466 s on 16 vCPUs (AMD EPYC).", "r²SCAN single point in VASP, and its Bader charges in critic2 (216 atoms): 447 s on 16 vCPUs (Intel Xeon).", "r²SCAN single points without a core hole and with each, in VASP, from a semilocal warm-up, 4 runs (216 atoms): 488 to 1,251 s each on 16 vCPUs (AMD EPYC, Intel Xeon).", "HSE06 single point without a core hole, in VASP, from a semilocal warm-up, 4 runs (216 atoms): 1,047 to 1,495 s each on 16 vCPUs (AMD EPYC).", "HSE06 single point with a core hole, in VASP, from a semilocal warm-up, 6 runs (216 atoms): 870 to 1,537 s each on 16 vCPUs (AMD EPYC, Intel Xeon).", "PBEsol single points without a core hole and with each, in VASP, from a semilocal warm-up, 4 runs (216 atoms): 297 to 597 s each on 16 vCPUs (AMD EPYC).", "PBEsol single point without a core hole, in VASP, from a semilocal warm-up (216 atoms): 156 s on 16 vCPUs (AMD EPYC)."]}